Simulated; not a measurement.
{"formula": "C2H4N6O4", "space_group": "P-1", "property": "relaxed structure and formation energy", "method": {"name": "r²SCAN+rVV10", "program": "dft", "known_error": "On molecular and organic crystals with hydrogen in our tests, none with a Hubbard U, it put 14 formation energies 0.1 eV per atom below their measured enthalpies, and made volumes 5% too small, on average. Its competing phases and elements may have used any of our builds. Put on one zero, their energies agreed within 0.13 meV per atom in nine of ten, but about one magnetic run in fifty ended in another state."}, "notes": ["The hull is built from a list of measured and predicted phases of these elements, in the same method. Most of those were relaxed by a learned potential and then loosely by DFT, which in a few left the potential's cell as it was.", "The formation energy leaves out zero-point energy, which matters with so much hydrogen, and in our tests those of compounds rich in N–H bonds lay 0.06 to 0.19 eV per atom below their measured enthalpies.", "The cohesive energy is relative to free atoms, and not to free molecules.", "An organic compound can lie far above the hull and still keep, since its bonds change only over high barriers.", "The groups are judged by their atoms' distances, and leave out bonds to metals.", "A label such as C1 counts that element's sites, in the structure's order.", "The formation energy is relative to graphite, H₂ molecules, O₂ molecules and N₂ molecules.", "Our list of phases has no other structure of this formula, so none was compared.", "In a crystal of molecules, the gap in r²SCAN+rVV10 was typically 35 to 45% narrower than by G₀W₀ in our tests."], "values": {"formation_energy_eV_per_atom": -0.126, "energy_above_hull_meV_per_atom": 581, "cohesive_energy_eV_per_atom": 4.18, "band_gap_eV": 2.85, "gap_is_direct": false, "least_direct_gap_eV": 2.87, "density_g_per_cm3": 1.84, "volume_Å3_per_atom": 9.95, "magnetic_order": "none", "covalent_groups_of_non_metals_per_formula_unit": {"C2N5O4": 1, "NH4": 1}, "dimensions_of_bonding": 0, "is_polar": false, "nearest_neighbours_Å": {"H–N": 1.02, "O–N": 1.22, "N–N": 1.32, "C–N": 1.33}, "neighbours": {"C1, C2, C3 and C4": "2 N at 1.33 to 1.43 Å and 1 C at 1.39 Å", "H1 and H7": "1 N at 1.02 Å, facing 1 O at 2.33 to 2.43 Å (N–H···O 121 to 125°)", "H2, H3, H4 and H8": "1 N at 1.03 to 1.04 Å, facing 1 N at 1.81 to 1.99 Å (N–H···N 168 to 179°)", "H5 and H6": "1 N at 1.03 Å, facing 1 N at 2.05 to 2.13 Å (N–H···N 146 to 153°)", "O1, O2, O3, O4, O5, O6, O7 and O8": "1 N at 1.22 to 1.23 Å", "N1, N6, N8 and N12": "1 C at 1.33 to 1.34 Å and 1 N at 1.32 to 1.33 Å (C–N–N 107°)", "N2, N5, N7 and N10": "2 O at 1.22 to 1.23 Å (124 to 125° apart) and 1 C at 1.42 to 1.43 Å", "N3 and N11": "4 H at 1.02 to 1.04 Å", "N4 and N9": "2 N at 1.32 to 1.33 Å (111° apart)"}, "lowest_mixture_of_other_formulas": [{"formula": "NH4HCO3", "space_group": "Pccn", "share_of_atoms": 0.417, "formation_energy_eV_per_atom": -0.965, "structure_is_from": "the Materials Project"}, {"formula": "N2", "space_group": "P4_2/mnm", "share_of_atoms": 0.292, "formation_energy_eV_per_atom": -0.047, "structure_is_from": "the Materials Project"}, {"formula": "C3H3O3N3", "space_group": "C2/c", "share_of_atoms": 0.167, "formation_energy_eV_per_atom": -0.711, "structure_is_from": "the Materials Project"}, {"formula": "CO2", "space_group": "Pa-3", "share_of_atoms": 0.125, "formation_energy_eV_per_atom": -1.384, "structure_is_from": "the Materials Project"}], "energy_above_that_mixture_meV_per_atom": 581}, "measured": ["Measured at 153 K: a = 9.280 Å, b = 9.412 Å, c = 9.666 Å, α = 61.76°, β = 77.35° and γ = 64.01° (Liu et al., Journal of Materials Chemistry A, 2015; COD 7236065). The relaxed volume is 4.7% smaller. In the measured cell, the relaxed fractional coordinates put every atom but H within 0.09 Å of its measured place, and every H within 0.19 Å. A measured place of H is often rough, above all where it was found with X-rays, which hardly see H and put it too near the atom that it is bonded to.", "Measured: volume 10.45 Å³/atom (153 K, diffraction)."], "structure": {"cell": {"a": 9.012, "b": 9.263, "c": 9.543, "alpha": 61.87, "beta": 77.89, "gamma": 65.03}, "sites": [["C", "2i", 0.0228, 0.2428, 0.4304], ["C", "2i", 0.0628, 0.6609, 0.4822], ["C", "2i", 0.4494, 0.8358, -0.002], ["C", "2i", 0.4634, 0.3442, 0.9182], ["H", "2i", 0.0296, 0.7787, 1.0068], ["H", "2i", 0.0355, 0.2676, 0.1141], ["H", "2i", 0.1065, 0.3165, 0.9251], ["H", "2i", 0.1639, 0.104, 0.0599], ["H", "2i", 0.3655, 0.324, 0.5256], ["H", "2i", 0.4341, 0.7692, 0.4376], ["H", "2i", 0.4964, 0.1879, 0.4438], ["H", "2i", 0.4964, 0.3922, 0.3812], ["O", "2i", 0.0039, 0.1354, 0.7733], ["O", "2i", 0.1402, 0.5911, 0.2726], ["O", "2i", 0.1642, 0.9913, 0.3976], ["O", "2i", 0.2294, 0.4291, 0.0554], ["O", "2i", 0.2518, 0.0277, 0.5696], ["O", "2i", 0.3321, 0.6253, 0.8929], ["O", "2i", 0.3559, 0.1087, 0.7947], ["O", "2i", 0.4619, 0.1059, 0.2576], ["N", "2i", 0.0307, 0.6584, 0.718], ["N", "2i", 0.0655, 0.7088, 0.3164], ["N", "2i", 0.0688, 0.2266, 0.0242], ["N", "2i", 0.1434, 0.5062, 0.7226], ["N", "2i", 0.1544, 0.0752, 0.4699], ["N", "2i", 0.1665, 0.5058, 0.5808], ["N", "2i", 0.3334, 0.4743, 0.9606], ["N", "2i", 0.3474, 0.8916, 0.1017], ["N", "2i", 0.373, 0.7541, 0.2421], ["N", "2i", 0.4473, 0.9537, 0.834], ["N", "2i", 0.4807, 0.2825, 0.4779], ["N", "2i", 0.4859, 0.6092, 0.2321]], "relaxed_in": "r²SCAN+rVV10", "before_relaxation": {"source": "a measured one from the Crystallography Open Database", "space_group": "P-1", "cell": {"a": 9.28, "b": 9.412, "c": 9.666, "alpha": 61.76, "beta": 77.35, "gamma": 64.01}, "sites": [["C", "2i", 0.0239, 0.2455, 0.4288], ["C", "2i", 0.0637, 0.6608, 0.4845], ["C", "2i", 0.4494, 0.8318, 0.0007], ["C", "2i", 0.4646, 0.3454, 0.9158], ["H", "2i", 0.0151, 0.7783, 0.9967], ["H", "2i", 0.0447, 0.2613, 0.1024], ["H", "2i", 0.0999, 0.303, 0.9425], ["H", "2i", 0.1446, 0.12, 0.0607], ["H", "2i", 0.3865, 0.3169, 0.5175], ["H", "2i", 0.448, 0.765, 0.442], ["H", "2i", 0.491, 0.205, 0.4472], ["H", "2i", 0.4947, 0.38, 0.3933], ["O", "2i", 0.0065, 0.1369, 0.7685], ["O", "2i", 0.1375, 0.5916, 0.2757], ["O", "2i", 0.1688, 0.9929, 0.4005], ["O", "2i", 0.2338, 0.4311, 0.0526], ["O", "2i", 0.2541, 0.037, 0.5625], ["O", "2i", 0.3306, 0.6255, 0.8902], ["O", "2i", 0.3608, 0.1029, 0.7972], ["O", "2i", 0.4634, 0.1138, 0.2529], ["N", "2i", 0.0275, 0.6579, 0.7183], ["N", "2i", 0.0642, 0.7084, 0.3197], ["N", "2i", 0.0717, 0.228, 0.0236], ["N", "2i", 0.1436, 0.5074, 0.7223], ["N", "2i", 0.1574, 0.0795, 0.4683], ["N", "2i", 0.1682, 0.5077, 0.5804], ["N", "2i", 0.3347, 0.4755, 0.9576], ["N", "2i", 0.3466, 0.8905, 0.1008], ["N", "2i", 0.3706, 0.754, 0.2415], ["N", "2i", 0.4488, 0.9478, 0.8372], ["N", "2i", 0.4803, 0.2841, 0.48], ["N", "2i", 0.4845, 0.6088, 0.2328]]}}, "notes_on_the_results": {"notes": ["DFT reaches this structure both by itself and after a learned potential has taken the relaxation's first steps. No distortion of lower symmetry was looked for, except any that an order of spins or orbitals brings, so the crystal may be unstable against one.", "The strongest bonds, judged by their lengths, form separate C₂O₄N₅ and NH₄ groups, and the shortest contact between those is H–N at 1.81 Å. Between atoms other than H it is N–N at 2.84 Å.", "No moments survive from a start with parallel spins.", "The band gap is indirect, from the zone-boundary point k = (0, 0, 0.5) to the zone-boundary point k = (0.5, 0, 0). The least direct gap lies at Γ. Here k is in the reciprocal axes of the conventional cell."]}, "run_times": {"relaxation_and_ground_state": ["The learned potential PET-MAD, first guess at the structure, which DFT may not use (64 atoms): 43 s on 4 vCPUs (AMD EPYC).", "r²SCAN+rVV10 single point, 2 runs (64 atoms, 3×3×3 k-mesh, spin-polarised): 44 to 50 s each on 16 vCPUs (Intel Xeon).", "r²SCAN+rVV10 relaxation, 3 runs (64 atoms): from 38 s (12 k-points, 10 steps) to 71 s (4×4×4 k-mesh, 2 steps) on 16 vCPUs (Intel Xeon), summing to 2.7 min.", "r²SCAN+rVV10 single point with band energies, 2 runs (64 atoms, 3×3×3 k-mesh): 48 s (bands at 37 k-points) and 66 s (bands at 106 k-points) on 16 vCPUs (Intel Xeon).", "Together these used 1.7 vCPU-hours."]}}